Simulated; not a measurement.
{"formula": "Sc6MnAl2", "space_group": "P-62m", "property": "orbital make-up of the electronic states", "method": {"name": "r²SCAN, with Löwdin's projections of the states", "program": "our DFT code", "known_error": "In our tests on 61 crystals, our DFT code and VASP agreed within 0.05 eV on a centre and 1 point on a share nine times in ten, but another choice of orbitals often changes a share by 10 to 60% of itself, and typically moves a centre by 0.1 eV, or by 0.3 for an early metal's d and 0.7 for a metal's p."}, "notes": ["Our DFT code projects the states on free atoms' orbitals, made orthogonal by Löwdin's method, and our own script averages over energy, so counts and shares are approximate.", "A shell's centre is the mean energy of the middle 80% of its filled states, over all its element's atoms, and its marks are the means around their 10% and 90% points. Its count includes its share of the bonds, so a formally empty shell has one too.", "Energies are from the Fermi level, and states are counted down to −12 eV, or −17 for Sc 3d and Al 3p. A shell may have gaps between its marks, so its centre is a mean and needn't be a level. Weight in a distant band can pull a mark far out, and the centre too.", "Densities of states are of both spins, and are converged to about 5%, except beside narrow peaks and in dips. Those at the Fermi level are averaged over about 0.1 eV, so beside a steep edge they take in its tail.", "The rest of the states lies in shells that aren't named, such as most elements' outer s, or in no orbital, as between the atoms. Most metals' empty p shells aren't projected on, so their neighbours' counts and shares take in part of that weight.", "The d shell of Sc is wide enough to take in part of the neighbours' states, so its weight in the filled states and at the Fermi level can be too high.", "The remaining notes are on the crystal's structure and ground state.", "r²SCAN can give a metal moments that are too large, or that the real one lacks, and can choose the wrong order."], "structure": {"cell": {"a": 8.118, "c": 3.419}, "sites": [["Sc", "3f", 0.385, 0, 0], ["Sc", "3g", 0.7307, 0, 0.5], ["Mn", "1a", 0, 0, 0], ["Al", "2d", "1/3", "2/3", 0.5]], "relaxed_in": "r²SCAN", "starting_structure": "a calculated one from the Alexandria database"}, "values": {"filled_shells": {"Sc 3d": {"electrons_per_atom": 1.8, "centre_eV": -1.21, "lower_mark_eV": -3.3, "upper_mark_eV": -0.2}, "Mn 3d": {"electrons_per_atom": 5.6, "centre_eV": -3.03, "lower_mark_eV": -3.5, "upper_mark_eV": -1.1}, "Al 3p": {"electrons_per_atom": 2.7, "centre_eV": -1.81, "lower_mark_eV": -4.1, "upper_mark_eV": -0.6}}, "states_at_the_fermi_level_per_eV_per_atom": 0.94, "mean_states_per_eV_per_atom_in_ranges_from_the_fermi_level": {"−1.5 to 0 eV": 0.92, "−0.3 to 0 eV": 0.8, "0 to 0.3 eV": 1.03, "0 to 1.5 eV": 1.09}, "shares_at_the_fermi_level_percent": {"Sc 3d": 73, "Al 3p": 8, "Mn 3d": 7, "the rest": 12}, "states_at_the_fermi_level_per_eV_per_atom_of_its_element": {"Sc 3d": 1.03, "Mn 3d": 0.62, "Al 3p": 0.32}}, "ground_state": {"method": "r²SCAN", "program": "our DFT code", "energy_above_hull_meV_per_atom": 57, "magnetic_order": "ferromagnetic"}, "notes_on_the_results": {"notes": ["Within 1.5 eV of the Fermi level the density of states, per eV and atom and averaged over about 0.1 eV, is highest (1.43) at +0.35 eV. Within 1.5 eV of the Fermi level it is lowest (0.65) at the lower end of that range."]}, "run_times": {"this_property": ["Our DFT code, r²SCAN single point with density of states (9 atoms, 250 k-points, 1,900-point k-mesh for the density of states, spin-polarised): 57 s on 16 vCPUs (AMD EPYC)."]}}